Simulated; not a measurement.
{"formula": "Cs2KRuF6", "space_group": "Fm-3m", "property": "refractive index and optical absorption", "method": {"name": "r²SCAN by independent particles, moved to HSE06's gap, without excitons, local fields, phonons or spin–orbit coupling", "program": "dft", "known_error": "We have no test on magnets, and in our tests on 54 other crystals with direct gaps over 1.2 eV, it missed the refractive index measured below the gap by 3% on average."}, "notes": ["The onsets share the error of HSE06's gap. In our one test on a magnet of a 4d or 5d metal HSE06's gap was about 2 eV wider than the measured one, and in 44 magnetic insulators of 3d metals it missed by 0.7 eV on average.", "The remaining notes are on the crystal's structure and ground state.", "r²SCAN can choose the wrong magnetic order, or give one to a crystal that really has none."], "caution": "Some of these results are doubtful; see the notes after them.", "structure": {"cell": {"a": 9.097}, "sites": [["Cs", "8c", 0.25, 0.25, 0.25], ["K", "4a", 0, 0, 0], ["Ru", "4b", 0.5, 0.5, 0.5], ["F", "24e", 0.2794, 0, 0]], "relaxed_in": "r²SCAN", "starting_structure": "a calculated one from the Materials Project"}, "values": {"refractive_index_at_long_wavelengths": 1.55, "electronic_permittivity": 2.4, "refractive_index_at_589_nm": 1.56, "abbe_number": null, "onset_of_direct_absorption_at_1_per_μm_eV": 7.22, "onset_above_band_gap_eV": 4.57, "onset_of_direct_absorption_at_10_per_μm_eV": 7.39, "direct_absorption_at_589_nm_per_μm": 0, "efficiency_of_an_ideal_solar_cell_0.5_μm_thick_by_direct_absorption_percent": 0.0}, "ground_state": {"method": "r²SCAN", "program": "dft", "energy_above_hull_meV_per_atom": 0, "magnetic_order": "ferromagnetic", "kind_of_order_is_decided_in_this_method": false}, "notes_on_the_results": {"notes": ["Every transition is moved up by 1.86 eV, which makes the least direct gap 2.66 eV, as in HSE06. That is also its band gap.", "The transition across r²SCAN's least direct gap, at X, is forbidden or nearly so: its Kane energy 2|p|²/m is under 0.01 eV. No transition at that point up to 3.0 eV higher has a mean Kane energy of 1 eV.", "Direct absorption that is under 1 per μm, but can still matter in a thick piece, begins at the least direct gap of 2.66 eV.", "Some polarisation reaches 1 per μm at 7.18 eV, and at 7.44 eV all of them do, a spread of 0.26 eV.", "Up to 10 eV, the mean ε₂, smoothed by 0.1 eV, has peaks of 1.4 at 7.5 eV, 1.6 at 8.9 eV and 2.2 at 9.4 eV.", "The mean index rises by 0.0077 from 656 to 486 nm, for an Abbe number of 72.4, which doesn't count, since the crystal absorbs at or near those wavelengths.", "Sunlight (AM1.5G) offers 4.4 mA/cm² above the band gap of 2.66 eV, of which a film 500 nm thick on a mirror, with no reflection at its front, absorbs 0.0. With only the radiative loss of a perfect absorber with that gap, a film's efficiency would be 0.0%. That is as uncertain as the absorption near the edge.", "The shift exceeds the gap that it corrects, so the strength of the absorption near the edge is uncertain. Where that absorption is strong, the index is uncertain too, even at long wavelengths. In a magnet one shift for all transitions is crude, and those within an ion's own shell, which colour many such crystals, are missing. Its magnetic order, with its orbitals, has less symmetry than the given structure, and so adds to any difference between polarisations. Domains, or warmth, would average that part out.", "The remaining notes are on the crystal's structure and ground state.", "The magnetic order is undecided, since the lowest states are too close to rank with confidence.", "A distortion to a lower symmetry strains the crystal by up to 0.9% and shifts atoms by up to 0.02 Å, which is averaged out in the structure that is given.", "Without a U, the gap in r²SCAN of a compound with moments on an open d shell can be several times too narrow.", "The ground state leaves out spin–orbit coupling, which is strong on Ru, and can change or remove the moments, and with them the order and any gap."]}, "run_times": {"this_property": ["HSE06 single point with band energies (10 atoms, 75 k-points, bands at 5 k-points, spin-polarised): 46 s on 16 vCPUs (Intel Xeon).", "r²SCAN single point with independent-particle optics (10 atoms, 200 k-points, 100-point k-mesh for the optics, 86 bands, k·p interpolation between the k-points, spin-polarised): 86 s on 4 vCPUs (Intel Xeon).", "r²SCAN single point with independent-particle optics (10 atoms, 200 k-points, 1 k-point for the optics, 20 empty bands, spin-polarised): 52 s on 4 vCPUs (Intel Xeon).", "Together these used 21 vCPU-minutes."]}}